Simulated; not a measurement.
{"formula": "Y6VBi2", "space_group": "P-62m", "property": "relaxed structure and formation energy", "method": {"name": "r²SCAN+rVV10", "program": "our DFT code"}, "notes": ["A learned potential took the relaxation's first steps, and DFT finished it. No distortion of lower symmetry was looked for, except any that an order of spins or orbitals brings, so the crystal may be unstable against one.", "The values with spin–orbit coupling rest on a further run, with no atom moved and the spins started along c. All the others leave it out. In our tests on six compounds, our DFT code and VASP differed by 0.01 eV per atom on average in the coupling's effect on the formation energy.", "The hull is built from a list of measured and predicted phases of these elements, in the same method. Most of those were relaxed by a learned potential and then loosely by DFT, which in a few left the potential's cell as it was.", "In our tests the cohesive energies of 22 transition metals missed by 0.4 eV per atom on average, and a compound carries its elements' errors in proportion.", "Without spin–orbit coupling, which lowers free atoms of Tl, Pb, Bi and Po, the cohesive energy is too high.", "The states at the Fermi level are averaged over about 0.1 eV.", "A label such as Y1 counts that element's sites, in the structure's order.", "Our list of phases has no other structure of this formula, so none was compared.", "r²SCAN+rVV10 can give a metal moments that are too large, or that the real one lacks, and can choose the wrong order."], "structure": {"cell": {"a": 8.372, "c": 4.311}, "sites": [["Y", "3f", 0.4028, 0, 0], ["Y", "3g", 0.7565, 0, 0.5], ["V", "1a", 0, 0, 0], ["Bi", "2d", "1/3", "2/3", 0.5]], "relaxed_in": "r²SCAN+rVV10", "before_relaxation": {"source": "a calculated one from the Alexandria database", "space_group": "P-62m", "cell": {"a": 8.381, "c": 4.344}, "sites": [["Y", "3f", 0.3966, 0, 0], ["Y", "3g", 0.7593, 0, 0.5], ["V", "1a", 0, 0, 0], ["Bi", "2d", "1/3", "2/3", 0.5]]}}, "values": {"formation_energy_eV_per_atom": -0.512, "energy_above_hull_meV_per_atom": 15, "cohesive_energy_eV_per_atom": 4.52, "band_gap_eV": 0.0, "states_at_fermi_level_per_eV_per_atom": 0.53, "unenhanced_sommerfeld_coefficient_mJ_per_K2_per_mol_of_atoms": 1.26, "density_g_per_cm3": 6.36, "volume_Å3_per_atom": 29.07, "magnetic_order": "ferrimagnetic", "kind_of_order_is_decided_in_this_method": true, "net_moment_μB_per_formula_unit": 0.16, "formation_energy_with_spin_orbit_eV_per_atom": -0.495, "band_gap_with_spin_orbit_eV": 0.0, "states_at_fermi_level_with_spin_orbit_per_eV_per_atom": 0.54, "dimensions_of_bonding": 3, "is_polar": false, "nearest_neighbours_Å": {"Y–V": 2.97, "Y–Bi": 3.23}, "neighbours": {"Y1": "4 Bi at 3.34 Å, 1 V at 3.37 Å and 6 Y (4 at 3.65 and 2 at 3.66 Å)", "Y2": "2 V at 2.97 Å, 2 Bi at 3.23 Å and 8 Y (2 at 3.53, 4 at 3.65 and 2 at 3.66 Å)", "V": "9 Y (6 at 2.97 and 3 at 3.37 Å) [tricapped trigonal prism]", "Bi": "9 Y (3 at 3.23 and 6 at 3.34 Å)"}, "lowest_mixture_of_other_formulas": [{"formula": "Y5Bi3", "space_group": "Pnma", "share_of_atoms": 0.593, "formation_energy_eV_per_atom": -0.889, "structure_is_from": "the Materials Project"}, {"formula": "Y", "share_of_atoms": 0.296}, {"formula": "V", "share_of_atoms": 0.111}], "energy_above_that_mixture_meV_per_atom": 15}, "notes_on_the_results": {"notes": ["The formation energy is relative to hcp Y (ferromagnetic in r²SCAN+rVV10, unlike the real metal; the moments lower that metal by about 40 meV per Y atom), bcc V and rhombohedral Bi."], "on_the_method": {"known_error": "On compounds with a large volume per atom in our tests, it missed measured formation enthalpies by 0.06 eV per atom and volumes by 1.7% on average. Its competing phases and elements may have used any of our builds. Put on one zero, their energies agreed within 0.13 meV per atom in nine of ten, but about one magnetic run in fifty ended in another state."}}, "run_times": {"relaxation_and_ground_state": ["The learned potential PET-OMat, first guess at the structure, which DFT may not use (9 atoms): 8 s on 4 vCPUs (AMD EPYC).", "Our DFT code, r²SCAN+rVV10 single point, 4 runs (9 atoms): from 12 s (225 k-points, light settings) to 29 s (250 k-points, spin-polarised, light settings) on 4 vCPUs (AMD EPYC), summing to 86 s.", "Our DFT code, r²SCAN+rVV10 single point, 9 runs (spin-polarised): from 10 s (9 atoms, 432 k-points, light settings) to 61 s (36 atoms, 108 k-points, light settings) on 16 vCPUs (AMD EPYC), summing to 4.5 min.", "Our DFT code, r²SCAN+rVV10 relaxation, 2 runs (spin-polarised): 24 s (9 atoms, 225 k-points, 5 steps) and 37 s (18 atoms, 72 k-points, 4 steps) on 16 vCPUs (AMD EPYC).", "Our DFT code, r²SCAN+rVV10 single point with band energies (9 atoms, 432 k-points, bands at 98 k-points, spin-polarised): 33 s on 16 vCPUs (AMD EPYC).", "Our DFT code, r²SCAN+rVV10 single point with density of states (9 atoms, 112 k-points, 896-point k-mesh for the density of states, spin-polarised): 18 s on 16 vCPUs (AMD EPYC).", "Our DFT code, r²SCAN+rVV10+SOC single point with density of states (9 atoms, 112 k-points, 896-point k-mesh for the density of states): 33 s on 16 vCPUs (AMD EPYC).", "Together these used 1.9 vCPU-hours."]}}